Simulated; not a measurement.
{"formula": "FePtO4", "space_group": "Cmmm", "property": "electric field gradients and quadrupole couplings", "method": {"name": "r²SCAN+U (U = 2.5 eV on Fe)", "program": "dft", "known_error": "In our tests on 74 crystals, none a known magnet or with a U, 83 quadrupole couplings lay typically 10% from the measured ones, but small ones can be far off, and in four salts with nearly degenerate d orbitals Fe's Mössbauer splittings were mostly 1.6 to 3 times too large."}, "notes": ["The gradients are for atoms at rest. Vzz is the tensor's principal value of largest size. A coupling is the size of eQVzz/h, for the isotope's tabulated quadrupole moment Q (Stone, IAEA, INDC(NDS)-0833, 2021). A site's number counts its element's sites in the structure's order.", "Spin–orbit coupling is left out, which can move the gradients at and beside Pt. In our tests it moved some heavy elements' by next to nothing, and Bi's in Bi₂Se₃ by over half.", "The gradients are those of the magnetic state, whose order, uneven filling of the orbitals or slight distortion can give a site a gradient or an asymmetry that the structure's symmetry forbids. Where it makes a site's atoms differ, the largest is given. An NQR line leaves out the hyperfine field of that order, which would split it.", "The remaining notes are on the crystal's structure and ground state.", "r²SCAN+U can choose the wrong magnetic order, or give one to a crystal that really has none."], "caution": "Some of these results are doubtful; see the notes after them.", "structure": {"cell": {"a": 6.368, "b": 6.589, "c": 3.065}, "sites": [["Fe", "2a", 0, 0, 0], ["Pt", "2c", 0.5, 0, 0.5], ["O", "4h", 0.1928, 0, 0.5], ["O", "4i", 0, 0.3096, 0]], "relaxed_in": "r²SCAN+U (U = 2.5 eV on Fe)", "starting_structure": "a calculated one, made by putting other elements into a structure from the Materials Project or the Crystallography Open Database and relaxing it with the learned potential PET-OMat"}, "values": {"sites": {"Fe": {"Vzz_1e21_V_per_m2": -2.59, "asymmetry": 0.44}, "Pt": {"Vzz_1e21_V_per_m2": null}, "O1": {"Vzz_1e21_V_per_m2": -9.88, "asymmetry": 0.78, "Vzz_axis": "along b", "isotope": "17O", "quadrupole_coupling_size_MHz": 6.11, "highest_NQR_line_MHz": 1.68}, "O2": {"Vzz_1e21_V_per_m2": -11.4, "asymmetry": 0.39, "Vzz_axis": "along a", "isotope": "17O", "quadrupole_coupling_size_MHz": 7.03, "highest_NQR_line_MHz": 2.05}}}, "ground_state": {"method": "r²SCAN+U", "program": "dft", "energy_above_hull_meV_per_atom": 21, "magnetic_order": "antiferromagnetic"}, "notes_on_the_results": {"notes": ["In 10²¹ V/m², Vzz comes out as +4.18 (asymmetry 0.05) at Pt. That isn't given as a value, since it's what is left of large parts that cancel, on which our codes have disagreed.", "By Löwdin's projections, O1's p orbital along the axis of Vzz holds 1.82 electrons, and the two across it 1.60 each on average; O2's p orbital along the axis of Vzz holds 1.80 electrons, and the two across it 1.56 each on average. These counts move charge from anions to cations, so they compare only between sites with like neighbours, and to about 0.03 electron. In our tests such counts followed large changes of a gradient, but not always those of about 10%.", "At Fe, a coarser mesh of k-points may change the gradient by up to a quarter, or by 0.04 × 10²¹ V/m² where it is small.", "The remaining notes are on the crystal's structure and ground state.", "The electrons with a U may settle in several states, and this is the lowest that a search found in this cell.", "The crystal comes out as a metal with its U, which suits insulators: a U favours moments, and an order of charges or orbitals that would open a gap can be missed."]}, "run_times": {"this_property": ["r²SCAN+U single point with electric field gradients, 2 runs (12 atoms, spin-polarised): 34 s (1,470 k-points) and 45 s (640 k-points) on 16 vCPUs (AMD EPYC).", "r²SCAN+U single point (12 atoms, 720 k-points, spin-polarised): 27 s on 16 vCPUs (AMD EPYC).", "Together these used 28 vCPU-minutes."]}}